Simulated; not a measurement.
{"formula": "KIn(TeO3)2", "space_group": "Pnma", "property": "relaxed structure and ground state", "method": {"name": "BLYP", "program": "dft", "in_general": "The crystal is relaxed with density functional theory in a plane-wave PAW code, using BLYP, a GGA functional, with spin. DFT starts from a learned potential's guess (PET-MAD or PET-OMat) where that lies near the starting structure, and from the starting structure too where the guess goes far. A few collinear magnetic orders are tried wherever a moment survives, and the relaxation keeps the starting symmetry unless such an order lowers it. All this is at 0 K, for perfectly ordered crystals, without zero-point energy, spin–orbit coupling, a Hubbard U or long-range dispersion forces."}, "values": {"volume_Å3_per_atom": 18.5, "density_g_per_cm3": 4.53, "formation_energy_eV_per_atom": -1.331, "band_gap_eV": 2.84, "least_direct_gap_eV": 2.84, "magnetic_order": "none"}, "structure": {"cell": {"a": 13.881, "b": 5.967, "c": 8.933}, "sites": [["K", "4c", 0.1158, 0.25, -0.0108], ["In", "4c", 0.396, 0.25, 0.7988], ["Te", "4c", 0.2022, 0.25, 0.5093], ["Te", "4c", 0.4335, 0.25, 0.208], ["O", "4c", 0.3342, 0.25, 0.5698], ["O", "4c", 0.4795, 0.25, 0.0084], ["O", "8d", -0.0046, 0.5083, 0.7923], ["O", "8d", 0.2126, 0.0026, 0.3749]], "relaxed_in": "BLYP", "starting_structure": "a measured one from the Crystallography Open Database", "before_relaxation": {"space_group": "Pnma", "cell": {"a": 13.304, "b": 5.834, "c": 8.251}, "sites": [["K", "4c", 0.1306, 0.25, 0.005], ["In", "4c", 0.4074, 0.25, 0.7878], ["Te", "4c", 0.1974, 0.25, 0.5109], ["Te", "4c", 0.4248, 0.25, 0.214], ["O", "4c", 0.3361, 0.25, 0.5518], ["O", "4c", 0.4877, 0.25, 0.0118], ["O", "8d", 0.006, 0.5072, 0.8063], ["O", "8d", 0.2014, 0.0056, 0.3662]]}}, "measured": ["Measured at 298 K: a = 13.304 Å, b = 5.834 Å and c = 8.251 Å (Bae et al., Inorganic Chemistry, 2014; COD 4341255). The relaxed volume is 15.5% larger. In the measured cell, the relaxed fractional coordinates put every atom within 0.24 Å of its measured place."], "notes_on_the_results": {"notes": ["Relaxed KIn(TeO₃)₂: space group Pnma, 40 atoms in the primitive cell, 18.50 Å³ per atom, 4.53 g/cm³", "Neighbours: K has 8 O at 2.87 to 3.15 Å. In has 6 O (1 at 2.20, 3 at 2.22 and 2 at 2.24 Å) [InO₆ octahedron, angles 84 to 96°]. Te1 and Te2 have 3 O at 1.89 to 1.91 Å [TeO₃ trigonal pyramid]. O1 and O3 have 1 Te at 1.90 to 1.91 Å, 1 In at 2.22 Å (Te–O–In 129 to 135°) and 2 K at 2.87 to 3.15 Å. O2 has 1 Te at 1.89 Å and 1 In at 2.20 Å (Te–O–In 128°). O4 has 1 Te at 1.91 Å, 1 In at 2.24 Å (Te–O–In 131°) and 1 K at 3.00 Å. The shortest K–In distance is 3.99 Å.", "Formation energy: −1.331 eV per atom, from bcc K (space group Im-3m), tetragonal In (space group I4/mmm), trigonal Te (space group P3_121) and O₂ molecules.", "Magnetism: no moments survive from a start with parallel spins.", "Band gap (BLYP): 2.84 eV, direct, at Γ."]}, "run_times": {"this_calculation": ["The learned potential PET-MAD, first guess at the structure, which DFT may not use (40 atoms): 16 s on 4 vCPUs (AMD EPYC).", "BLYP single point (40 atoms, 18 k-points, spin-polarised): 47 s on 4 vCPUs (AMD EPYC).", "BLYP single point (40 atoms, 60 k-points): 50 s on 16 vCPUs (AMD EPYC).", "BLYP relaxation, 2 runs (40 atoms): 8 s (12 k-points, 2 steps) and 12 s (18 k-points, 8 steps) on 16 vCPUs (AMD EPYC).", "BLYP single point with band energies (40 atoms, 12 k-points, bands at 80 k-points): 28 s on 16 vCPUs (AMD EPYC).", "BLYP single point with band energies (40 atoms, 12 k-points, bands at 8 k-points): 20 s on 4 vCPUs (AMD EPYC).", "Together these used 32 vCPU-minutes."]}}